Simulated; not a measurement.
{"formula": "NaLiRuO3", "space_group": "C2/m", "property": "orbital make-up of the electronic states", "method": {"name": "r²SCAN, with Löwdin's projections of the states", "program": "our DFT code", "known_error": "In our tests on 61 crystals, our DFT code and VASP agreed within 0.05 eV on a centre and 1 point on a share nine times in ten, but another choice of orbitals often changes a share by 10 to 60% of itself, and typically moves a centre by 0.1 eV, or by 0.3 for an early metal's d and 0.7 for a metal's p."}, "notes": ["Our DFT code projects the states on free atoms' orbitals, made orthogonal by Löwdin's method, and our own script averages over energy, so counts and shares are approximate.", "A shell's centre is the mean energy of the middle 80% of its filled states, over all its element's atoms, and its marks are the means around their 10% and 90% points. Its count includes its share of the bonds, so a formally empty shell has one too.", "What a shell has below the lowest energy that is counted, as in the 2s bands of N, O and F, is left out, so its count can be short.", "Energies are from the valence-band top, and states are counted down to −12 eV. A shell may have gaps between its marks, so its centre is a mean and needn't be a level. Weight in a distant band can pull a mark far out, and the centre too.", "The shares of the highest filled and the lowest empty state are means over any states that are degenerate with them. Those within 0.3 eV can differ, since a flatter band nearby can outweigh that state.", "The rest of the states lies in shells that aren't named, such as most elements' outer s, or in no orbital, as between the atoms. Most metals' empty p shells aren't projected on, so their neighbours' counts and shares take in part of that weight.", "The remaining notes are on the crystal's structure and ground state.", "r²SCAN can choose the wrong magnetic order, or give one to a crystal that really has none."], "caution": "The crystal's structure or ground state is in some doubt; see the notes after the results.", "structure": {"cell": {"a": 5.217, "b": 9.211, "c": 5.326, "beta": 107.59}, "sites": [["Na", "4g", 0, 0.3419, 0], ["Li", "2a", 0, 0, 0], ["Li", "2d", 0, 0.5, 0.5], ["Ru", "4h", 0, 0.1651, 0.5], ["O", "4i", 0.2027, 0, 0.7221], ["O", "8j", 0.2487, 0.329, 0.7081]], "relaxed_in": "r²SCAN", "starting_structure": "a calculated one, made by putting other elements into a structure from the Materials Project or the Crystallography Open Database and relaxing it with the learned potential PET-OMat"}, "values": {"filled_shells": {"Ru 4d": {"electrons_per_atom": 5.9, "centre_eV": -3.65, "lower_mark_eV": -6.7, "upper_mark_eV": -0.3}, "O 2p": {"electrons_per_atom": 5.0, "centre_eV": -4.23, "lower_mark_eV": -6.4, "upper_mark_eV": -2.0}}, "shares_within_0.3_eV_of_the_valence_band_top_percent": {"Ru 4d": 76, "O 2p": 22, "the rest": 2}, "shares_within_0.3_eV_of_the_conduction_band_bottom_percent": {"Ru 4d": 70, "O 2p": 27, "the rest": 3}, "shares_of_the_highest_filled_state_percent": {"Ru 4d": 76, "O 2p": 22, "the rest": 2}, "shares_of_the_lowest_empty_state_percent": {"Ru 4d": 64, "O 2p": 32, "the rest": 5}}, "ground_state": {"method": "r²SCAN", "program": "our DFT code", "energy_above_hull_meV_per_atom": 6, "magnetic_order": "antiferromagnetic"}, "notes_on_the_results": {"notes": ["The remaining notes are on the crystal's structure and ground state.", "Without a U, the gap in r²SCAN of a compound with moments on an open d shell can be several times too narrow.", "The ground state leaves out spin–orbit coupling, which is strong on Ru, and can change or remove the moments, and with them the order and any gap."]}, "run_times": {"this_property": ["Our DFT code, r²SCAN single point with density of states (24 atoms, 144 k-points, 726-point k-mesh for the density of states, spin-polarised): 1.9 min on 16 vCPUs (Intel Xeon)."]}}